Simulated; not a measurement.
{"formula": "CeYO2I2", "space_group": "P4mm", "property": "band gap", "method": {"name": "HSE06, without phonons or spin–orbit coupling", "program": "dft", "known_error": "We have no test on such magnets, and in our tests on 44 magnetic insulators of 3d metals HSE06 missed the measured gap by 0.7 eV on average."}, "notes": ["Whether the gap is direct is judged in the zone of the magnetic cell, which is twice as large as the crystal's primitive cell and folds its bands.", "Spin–orbit coupling, which is left out, splits a partly filled f shell, and may change this gap markedly.", "The remaining notes are on the crystal's structure and ground state.", "r²SCAN leaves the 4f electron of trivalent Ce at the Fermi level, which can make an insulator a metal. A partly filled 4f shell has several states in r²SCAN, and a calculation can end in one that is up to 0.1 eV per atom above the lowest.", "r²SCAN+rVV10 can choose the wrong magnetic order, or give one to a crystal that really has none."], "caution": "The crystal's structure or ground state is in some doubt; see the notes after the results.", "values": {"band_gap_eV": 3.53, "gap_type": "direct", "least_direct_gap_eV": 3.53, "band_gap_with_spin_orbit_eV": null}, "structure": {"cell": {"a": 4.011, "c": 9.192}, "sites": [["Ce", "1a", 0, 0, 0], ["Y", "1b", 0.5, 0.5, 0.2459], ["O", "2c", 0.5, 0, 0.132], ["I", "1a", 0, 0, 0.4502], ["I", "1b", 0.5, 0.5, 0.7944]], "relaxed_in": "r²SCAN+rVV10", "starting_structure": "a calculated one from the Open Quantum Materials Database"}, "ground_state": {"method": "r²SCAN+rVV10", "program": "dft", "energy_above_hull_meV_per_atom": 14, "band_gap_eV": 0.77, "band_gap_with_spin_orbit_eV": 0.74, "magnetic_order": "antiferromagnetic", "kind_of_order_is_decided_in_this_method": false}, "notes_on_the_results": {"notes": ["HSE06 with spin–orbit coupling isn't set up here for magnets. The change that the coupling makes in r²SCAN+rVV10 would leave a gap of 3.50 eV, but what it does to this partly filled shell there needn't hold in HSE06.", "The remaining notes are on the crystal's structure and ground state.", "The magnetic order is undecided, since the lowest states are too close to rank with confidence."]}, "run_times": {"this_property": ["HSE06 single point with band energies (12 atoms, 32 k-points, bands at 2 k-points, spin-polarised): 6.5 min on 16 vCPUs (Intel Xeon)."]}}